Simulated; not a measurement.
{"formula": "Cu3Ti2Ta2O12", "space_group": "C2/m", "property": "surface energy and band edges", "of": {"face": "(1 0 0)", "terminations": ["Cu3O4, with 4 O at 1.38 Å beneath it as cut", "4 O, with Ti2Ta2 at 0.48 Å beneath it as cut"]}, "method": {"name": "r²SCAN on a slab", "program": "dft"}, "notes": ["The cut breaks 7.2 Cu–O (1.95 Å), 3.6 Ta–O (1.98 Å) and 3.6 Ti–O (1.98 Å) bonds per nm², besides 7.2 Cu–O (2.74 to 2.75 Å) contacts, for the two new faces together.", "The slab's two sides differ, so its energy and stress are their means, and any pair of numbers is in the order of the terminations.", "The slab is bare and stoichiometric. A learned potential (PET-OMat) chose its cut.", "The values leave out spin–orbit coupling.", "The remaining notes are on the crystal's structure and ground state.", "r²SCAN can choose the wrong magnetic order, or give one to a crystal that really has none."], "caution": "Some of these results are doubtful; see the notes after them.", "values": {"mean_surface_energy_J_per_m2": null, "ionisation_energy_eV": null, "electron_affinity_eV": null}, "structure": {"cell": {"a": 10.456, "b": 7.441, "c": 7.433, "beta": 134.67}, "sites": [["Cu", "2a", 0, 0, 0], ["Cu", "2b", 0, 0.5, 0], ["Cu", "2c", 0, 0, 0.5], ["Ti", "4e", 0.25, 0.25, 0], ["Ta", "4f", 0.25, 0.25, 0.5], ["O", "4i", 0.3155, 0, 0.0034], ["O", "4i", 0.3201, 0, 0.6305], ["O", "8j", 0.0004, 0.1886, 0.6826], ["O", "8j", 0.1887, 0.1824, 0.1885]], "relaxed_in": "r²SCAN", "starting_structure": "a calculated one from the Materials Project", "slab": {"atoms": 114, "thickness_A": 22.3, "surface_cell": {"a": 7.43, "b": 7.44, "gamma": 90.0}}}, "ground_state": {"method": "r²SCAN", "program": "dft", "energy_above_hull_meV_per_atom": 24, "magnetic_order": "antiferromagnetic"}, "notes_on_the_results": {"notes": ["As cut, the slab has an electric field inside, from a polar cut or from charge that passes between its sides, and it wasn't relaxed. Another termination of this face needn't have one. Such a field tilts a slab's levels, and makes its energy depend on its thickness. So its figures are unreliable, and none is given as a value.", "The remaining notes are on the crystal's structure and ground state.", "Without a U, the gap in r²SCAN of a compound with moments on an open d shell can be several times too narrow."], "on_the_method": {"known_error": "None applies, since it gives no value."}}, "run_times": {"this_property": ["The learned potential PET-OMat, first guess at the structure, which DFT may not use (38 atoms): 8 s on 4 vCPUs (Intel Xeon).", "The learned potential PET-OMat, screening and relaxations of candidate slabs, 6 runs: from 97 s (at most 96 atoms, 1 face) to 6.5 min (at most 96 atoms, 7 faces) on 16 vCPUs, summing to 22 min.", "r²SCAN single point, 20 runs (spin-polarised): from 12 s (38 atoms, 30 k-points) to 10 min (114 atoms, 64 k-points, cell with vacuum) on 16 vCPUs, summing to 47 min.", "r²SCAN single point, 2 runs (114 atoms, 48 k-points, spin-polarised, cell with vacuum): 9.6 to 11 min each on 32 vCPUs (Intel Xeon).", "r²SCAN relaxation in a fixed cell, 2 runs (spin-polarised, cell with vacuum): 1.8 min (76 atoms, 6 k-points, 8 steps) and 2.8 min (114 atoms, 9 k-points, 7 steps) on 16 vCPUs (AMD EPYC).", "r²SCAN single point with band energies, 2 runs (spin-polarised): 14 s (38 atoms, 3×3×3 k-mesh, bands at 1 k-point) and 3.3 min (114 atoms, 12 k-points, bands at 14 k-points, cell with vacuum) on 16 vCPUs (AMD EPYC).", "HSE06 single point with band energies (38 atoms, 3×3×3 k-mesh, bands at 7 k-points, spin-polarised): 75 s on 32 vCPUs (AMD EPYC).", "HSE06 single point (76 atoms, 6 k-points, spin-polarised, cell with vacuum): 9.2 min on 16 vCPUs (AMD EPYC).", "Together these used 35 vCPU-hours.", "These runs were for 5 cuts of its faces together."]}}